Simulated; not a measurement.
{"title": "A matched pair for the selective deposition of HfO₂: Hf(OiPr)₄, with SiMe₃(NMe₂) as the inhibitor, on W(110) and on Si₃N₄", "precursor": "Hf(OiPr)₄ [tetraisopropoxohafnium]", "inhibitor": "SiMe₃(NMe₂) [(dimethylamino)trimethylsilane]", "co-reactant": "H₂O [water]", "series": ["Selective deposition: each precursor, after SiMe₃(NMe₂) [(dimethylamino)trimethylsilane], on two surfaces. The first is bare W(110), and the second is amorphous Si₃N₄ with 4.3 NH₂ and 4.3 NH per nm²", "Selective deposition: Hf(OiPr)₄ [tetraisopropoxohafnium], after each inhibitor, on two surfaces. The first is bare W(110), and the second is amorphous Si₃N₄ with 4.3 NH₂ and 4.3 NH per nm²"], "method": "Plane-wave PAW DFT, on periodic slabs. Learned potentials quenched any glass and proposed the poses and paths, and r²SCAN+rVV10 refined the lowest, so it gives the structures, bond lengths and charges. The other functionals' energies are single points on those structures, with hybrids only where the slab has a gap. A lower pose or path may exist, and only a few sorts of first reaction were searched. On a layer those were up to three sorts at what is left of the surface, and one attack on the inhibitor.", "known_errors": "Such calculations failed our test of whether they predict a measured selectivity. A kinetic rule, which we fixed beforehand, turned their energies into a call of growth on one surface, on the other, or with no selectivity. It was right for 22 of 50 published cases (44%), where always saying “no selectivity” is right for 25. Of the 25 selective cases it got 6 and had 3 backwards, and it called 9 of the other 25 selective. Where all the functionals agreed it was right for 19 of 38. On 24 further cases it got 11, as does that same guess. This tests the slabs, the energies and that rule together, and says nothing of any one energy's accuracy. The simpler comparisons of rates that are given here weren't tested themselves, and neither they nor the methods' agreement should be read as a forecast of whether or where a film grows. Each surface is one small, ideal patch, which is taken to stay as it is. A rate is that of the most reactive site that was found, however scarce, so a face with few such sites can seem as reactive as one with many. Steps, grain boundaries, dirt, later reactions, the precursor's decomposition in the gas and the growth of nuclei are left out, so a ratio of first steps' rates isn't a film's selectivity. This method's transition states missed our check against measurements: r²SCAN+rVV10 put 18 of 19, mostly of small molecules on silicon and metals, lower against the gas than experiments do, and was off by 0.38 eV on average (76% of their mean size, or 3.7 decades in a rate at 250 °C), and rev-vdW-DF2 by 0.30 eV (59%). A second check judged r²SCAN+rVV10's mean errors by pass marks that we fixed beforehand. Its measurements are mostly of small molecules, and its desorptions mostly of weakly bound ones, near 200 K. The 55 free-energy barriers to desorption from metals were 22% off, mostly too high, which passes, but is no better than guessing one value for all (rev-vdW-DF2 was 30% off, mostly too low, and misses). Without Au and Ag r²SCAN+rVV10's error is 32%, which would miss. The 31 on bare oxides and graphite were 18% off, which passes (rev-vdW-DF2 was 29% off, and misses). The 20 prefactors of desorption were 1.5 decades off, mostly too high, which only just passes, but is no better than guessing one value for all. The 16 free-energy barriers to a first reaction on metals were 26% off, mostly too low, which misses (rev-vdW-DF2 was 26% off, mostly too low, and misses). The 14 free-energy barriers to a layer's decomposition on metals were 51% off, mostly too high, which misses, and is no better than guessing one value for all (rev-vdW-DF2 was 50% off, and misses). The worst was four times too high, in a perfect layer that left its fragments no free site, and 3 more layers gave no value. The 10 chances that a precursor reacts at a collision were 4.2 decades off, too high in 8, which misses, and is no better than guessing one value for all (rev-vdW-DF2 was 4.0 decades off, too high in 8, and misses). About half of those references are our estimates from the dose that saturates a face, whereas the calculation is for its best site. The 12 chances that H₂ or CH₄ reacts at a collision with a metal were 1.6 decades off, too high in 12, which passes (rev-vdW-DF2 was 1.0 decades off, too high in 10, and passes). The 43 full layers' densities were 27% off, which misses. On metals the outcome was right for 42 of 43 molecules that react on heating, and 18 of 27 that leave whole, which misses. Another 5 of its slowest cases hadn't ended. No rate was checked for a precursor of Mo, Ru or Hf, on a native oxide, or for any precursor on a layer. The Si₃N₄ slab isn't in its lowest form. The values here count from the slab as it was prepared, unless they say otherwise.", "definitions": "Energies are electronic ones, in eV, with no zero-point term. A binding energy, a top and a reaction energy count from the surface and the molecule apart, and are negative where they lie lower. A reaction's top is its highest saddle, or what stands in for one, and its products may lie higher still. Its barrier is that top above the whole molecule's bound state, as it's given. No barrier was searched between that state and the gas or a path's start, so the desorption barrier is taken as the binding's size. A reaction's values are those of the site where its path was followed, and its product may lie lower at another. A table of the fastest reaction's rates takes each method's own fastest at each temperature. But on a layer each reaction's way in from the gas was followed too, and gives the top where it's the harder step. A layer's loss counts from the intact layer, with any co-reactant apart. It's that of one of the better-held molecules, so a weaker one may go sooner, and the last ones later. A method that has no value for it is given r²SCAN+rVV10's in the fates. Those and the uptakes are a freshly dosed layer's, before any co-reactant. A star marks what is bound to the surface, and ·H a molecule or ligand that has taken up a hydrogen.", "rates": {"about": "Rates are by transition-state theory, from each named method's energies on r²SCAN+rVV10's structures, with a value for each temperature. The spread is the range of the methods' logarithms. rev-vdW-DF2 and optB88-vdW are close kin, so their agreement shows little. Gases are ideal, with their translation, rigid rotation, symmetry number and spin. Calculated vibrations are r²SCAN+rVV10's harmonic ones, of the whole molecule and of the surface's light atoms that it engages. A small imaginary one counts as real, and any under 50 cm⁻¹ is raised to that. Estimated vibrations come from a rule of ours, which turns a gas's rigid motions into soft vibrations and is fitted to calculated ones, so their prefactors are only typical ones. On 919 calculated states, most of them outside that fit, it misses the free energy's thermal part by 12% on average (about 13-fold in a rate at 280 °C), and by far more with bulky ligands, so it's shifted to match a like calculated state where there is one. For a bulky precursor that is bonded or reacting on an insulator's layer, that shift instead comes from fits of ours to how tightly its structure is held, made on about 4,000 calculated states. With each face left out in turn, they miss those states' thermal part by 5% on average (about threefold in a rate at 250 °C). They're less sure in the most crowded states, and at a top that is no saddle. On a conductor's layer the same fits are used, and are less sure, since they were made on insulators. They're corrected there by half of their mean miss on the clean face, for that precursor or else for others. Every site is taken to cover 0.2 nm², to match the calculated one, to ignore its neighbours and to trap each molecule that strikes it while it's empty. Desorption follows from that by detailed balance. “At once” marks a constant over kT/h, about 10¹³ s⁻¹, where this theory fails and no spread is given. A reaction's rate is how fast an unreacted site is converted for good, if that were its only reaction. A product can fall back until its by-product leaves, or until a further step uses it up, which is assumed to take a second. Only the time that a site spends unreacted is counted, so a rate can exceed that step's. A layer's group that leaves as a molecule counts as lost only once it's in the gas. An H atom that splits off an arriving molecule on a metal is assumed not to return. The rate includes the wait for a molecule, so it can't exceed the collisions, and methods that all reach that limit may still differ on the barrier. Tunnelling, other conformers and a weakly bound molecule's free gliding are left out, so the spread isn't the whole error. These are single steps on an ideal face, and not rates of growth.", "celsius": [150, 250, 350], "pressures_Pa": {"precursor": 10, "inhibitor": 100, "co-reactant": 100}}, "surfaces": {"W(110)": {"is": "bare W(110)", "work_function_eV": {"r²SCAN+rVV10": 4.99}}, "Si₃N₄": {"is": "amorphous Si₃N₄ with 4.3 NH₂ and 4.3 NH per nm²", "note": "This is one patch of 1.2 nm² of one glass, whose sites differ from each other and from other patches'. Its top has tetrahedra that share an edge, which may be unusually reactive.", "slab's_band_edges_from_the_vacuum_eV": {"r²SCAN+rVV10": {"highest_filled": -4.53, "lowest_empty": -0.76}, "HSE06-D3(BJ)": {"highest_filled": -5.15, "lowest_empty": -0.75}}}}, "precursor_on_the_clean_surfaces": {"W(110)": {"cell": "1.48 nm², 84 atoms before the gas, 3×3 k-points and 540 eV", "whole_molecule": {"held_by": "4 bonds between its Hf and the face's W and 3 bonds between its O and the face's W", "shortest_distances_Å": {"its Hf to the face's W": 2.79, "its O to the face's W": 2.07}, "its_most_stretched_bond": "Hf–O, by 13%", "bader_charge_of_the_bound_molecule_e": -0.53, "binding_energy_eV": {"r²SCAN+rVV10": -4.01, "rev-vdW-DF2": -3.39, "optB88-vdW": -3.57, "spread": "0.62 eV (15%)"}, "vibrations": "calculated", "desorption": {"log10_prefactor_per_second_at_250_C": 23.0, "log10_rate_constant_per_second": {"r²SCAN+rVV10": [-24.8, -15.6, -9.5], "rev-vdW-DF2": [-17.4, -9.7, -4.5], "optB88-vdW": [-19.6, -11.4, -5.9], "spread": [7.4, 5.9, 5.0]}}}, "fastest_reaction_by_r²SCAN+rVV10_at_250_C": {"equation": "Hf(OiPr)₄ → C₁₂H₂₇HfO₄* + H*, by C–H scission", "sort": "scission of one of its C–H bonds", "lengths_at_its_top_Å": {"C–H, parting": 1.47}, "bader_charge_of_the_gas's_atoms_at_its_end_e": -1.52, "barrier_eV": {"r²SCAN+rVV10": 0.65, "rev-vdW-DF2": 0.62, "optB88-vdW": 0.7, "spread": "0.08 eV (12%)"}, "top_eV": {"r²SCAN+rVV10": -3.35, "rev-vdW-DF2": -2.77, "optB88-vdW": -2.87, "spread": "0.58 eV (17%)"}, "reaction_energy_eV": {"r²SCAN+rVV10": -4.68, "rev-vdW-DF2": -3.93, "optB88-vdW": -4.0, "spread": "0.75 eV (16%)"}, "vibrations": "calculated and estimated", "log10_prefactor_per_second_at_250_C": 12.7}, "log10_rate_of_the_fastest_reaction_per_site_per_second": {"r²SCAN+rVV10": [4.1, 4.1, 4.0], "rev-vdW-DF2": [4.1, 4.1, 4.0], "optB88-vdW": [4.1, 4.1, 4.0], "spread": [0.0, 0.0, 0.0]}, "other_reactions": [{"equation": "Hf(OiPr)₄ → Hf(OiPr)₃* + OiPr*", "doubts": ["Some of these results are doubtful; see the notes after them."], "r²SCAN+rVV10": {"top_eV": -3.48, "reaction_energy_eV": -3.89}, "notes_on_the_results": {"doubts": ["At 250 °C its product mostly falls back.", "A path with a saddle 0.23 eV lower was passed over, for its poorer product or its other stages.", "Its reaction energy is that of a lower form of the product, to which no way was calculated."]}}]}, "Si₃N₄": {"cell": "2.33 nm², 210 atoms before the gas, 1×1 k-points and 540 eV", "whole_molecule": {"held_by": "1 bond between its O and the face's Si, 2 bonds between its Hf and the face's N and 1 hydrogen bond between its O and the face's H", "shortest_distances_Å": {"its O to the face's Si": 1.83, "its Hf to the face's N": 2.28, "its O to the face's H": 2.21}, "its_most_stretched_bond": "Hf–O, by 18%", "bader_charge_of_the_bound_molecule_e": -0.16, "binding_energy_eV": {"r²SCAN+rVV10": -2.09, "rev-vdW-DF2": -1.73, "optB88-vdW": -2.18, "HSE06-D3(BJ)": -2.15, "ωB97M-V": -2.31, "spread": "0.58 eV (28%)"}, "vibrations": "calculated", "desorption": {"log10_prefactor_per_second_at_250_C": 23.4, "log10_rate_constant_per_second": {"r²SCAN+rVV10": [-0.1, 4.4, 7.4], "rev-vdW-DF2": [4.2, 7.9, 10.4], "optB88-vdW": [-1.2, 3.6, 6.7], "HSE06-D3(BJ)": [-0.8, 3.9, 7.0], "ωB97M-V": [-2.8, 2.3, 5.7], "spread": [7.0, 5.6, 4.7]}}}, "fastest_reaction_by_r²SCAN+rVV10_at_250_C": {"equation": "N–H* + Hf(OiPr)₄ → N–Hf(OiPr)₃* + iPrOH", "sort": "exchange of its OiPr with the face's N–H", "lengths_at_its_top_Å": {"N–H, parting": 1.36, "H–O, forming": 1.16, "Hf–N, forming": 2.28}, "barrier_eV": {"r²SCAN+rVV10": 0.91, "rev-vdW-DF2": 0.85, "optB88-vdW": 0.91, "HSE06-D3(BJ)": 0.93, "ωB97M-V": 1.09, "spread": "0.24 eV (26%)"}, "top_eV": {"r²SCAN+rVV10": -1.19, "rev-vdW-DF2": -0.87, "optB88-vdW": -1.27, "HSE06-D3(BJ)": -1.22, "ωB97M-V": -1.22, "spread": "0.40 eV (34%)"}, "reaction_energy_with_the_by_product_in_the_gas_eV": {"r²SCAN+rVV10": -0.59, "rev-vdW-DF2": -0.42, "optB88-vdW": -0.68, "HSE06-D3(BJ)": -0.76, "ωB97M-V": -0.69, "spread": "0.34 eV (58%)"}, "desorption_barrier_of_the_by_product_eV": {"r²SCAN+rVV10": 0.69, "rev-vdW-DF2": 0.52, "optB88-vdW": 0.68, "HSE06-D3(BJ)": 0.57, "ωB97M-V": 0.71, "spread": "0.19 eV (28%)"}, "vibrations": "calculated", "log10_prefactor_per_second_at_250_C": 13.4}, "log10_rate_of_the_fastest_reaction_per_site_per_second": {"r²SCAN+rVV10": [3.1, 4.0, 3.5], "rev-vdW-DF2": [3.9, 2.5, 1.1], "optB88-vdW": [3.1, 4.0, 3.8], "HSE06-D3(BJ)": [3.6, 4.0, 3.6], "ωB97M-V": [1.5, 3.7, 3.6], "spread": [2.4, 1.5, 2.7]}}}, "inhibitor_on_the_clean_surfaces": {"W(110)": {"cell": "1.13 nm², 64 atoms before the gas, 3×3 k-points and 510 eV", "whole_molecule": {"held_by": "1 bond between its N and the face's W", "shortest_distances_Å": {"its N to the face's W": 2.41}, "its_most_stretched_bond": "Si–N, by 6%", "bader_charge_of_the_bound_molecule_e": -0.08, "binding_energy_eV": {"r²SCAN+rVV10": -1.38, "rev-vdW-DF2": -1.11, "optB88-vdW": -1.14, "spread": "0.27 eV (20%)"}, "vibrations": "calculated", "desorption": {"log10_prefactor_per_second_at_250_C": 19.1, "log10_rate_constant_per_second": {"r²SCAN+rVV10": [3.1, 6.2, 8.3], "rev-vdW-DF2": [6.4, 8.8, 10.5], "optB88-vdW": [6.1, 8.6, 10.2], "spread": [3.3, 2.6, 2.2]}}}, "fastest_reaction_by_r²SCAN+rVV10_at_250_C": {"equation": "SiMe₃(NMe₂) → C₅H₁₄NSi* + H*, by C–H scission", "doubts": ["Some of these results are doubtful; see the notes after them."], "sort": "scission of one of its C–H bonds", "lengths_at_its_top_Å": {"C–H, parting": 1.39}, "bader_charge_of_the_gas's_atoms_at_its_end_e": -1.13, "barrier_eV": {"r²SCAN+rVV10": 0.32, "rev-vdW-DF2": 0.34, "optB88-vdW": 0.43, "spread": "0.11 eV (34%)"}, "top_eV": {"r²SCAN+rVV10": -1.06, "rev-vdW-DF2": -0.76, "optB88-vdW": -0.7, "spread": "0.36 eV (34%)"}, "reaction_energy_eV": {"r²SCAN+rVV10": -2.61, "rev-vdW-DF2": -2.16, "optB88-vdW": -2.03, "spread": "0.58 eV (22%)"}, "vibrations": "calculated", "log10_prefactor_per_second_at_250_C": 12.1, "notes_on_the_results": {"doubts": ["Its reaction energy is that of a lower form of the product, to which no way was calculated."]}}, "log10_rate_of_the_fastest_reaction_per_site_per_second": {"r²SCAN+rVV10": [5.4, 5.3, 5.3], "rev-vdW-DF2": [5.4, 5.3, 4.8], "optB88-vdW": [5.4, 5.2, 4.4], "spread": [0.0, 0.1, 0.9]}, "other_reactions": [{"equation": "SiMe₃(NMe₂) → SiMe₃* + NMe₂*", "doubts": ["Some of these results are doubtful; see the notes after them."], "r²SCAN+rVV10": {"reaction_energy_eV": -2.57}, "notes_on_the_results": {"doubts": ["No path was found.", "On its path the molecule comes near its periodic image, so the values include that contact."]}}]}, "Si₃N₄": {"cell": "1.16 nm², 105 atoms before the gas, 1×1 k-points and 510 eV", "whole_molecule": {"held_by": "1 hydrogen bond between its N and the face's H", "shortest_distances_Å": {"its N to the face's H": 2.12}, "bader_charge_of_the_bound_molecule_e": 0.01, "binding_energy_eV": {"r²SCAN+rVV10": -0.71, "rev-vdW-DF2": -0.63, "optB88-vdW": -0.85, "HSE06-D3(BJ)": -0.76, "ωB97M-V": -0.79, "spread": "0.22 eV (31%)"}, "vibrations": "calculated", "desorption": {"log10_prefactor_per_second_at_250_C": 17.7, "log10_rate_constant_per_second": {"r²SCAN+rVV10": [10.6, 12.0, 12.9], "rev-vdW-DF2": [11.5, 12.8, "at once"], "optB88-vdW": [9.0, 10.7, 11.8], "HSE06-D3(BJ)": [10.0, 11.5, 12.5], "ωB97M-V": [9.7, 11.3, 12.3], "spread": [2.5, 2.1, null]}}}, "fastest_reaction_by_r²SCAN+rVV10_at_250_C": {"equation": "N–H* + SiMe₃(NMe₂) → N–SiMe₃* + HNMe₂", "sort": "exchange of its NMe₂ with the face's N–H", "lengths_at_its_top_Å": {"N–H, parting": 1.58, "H–N, forming": 1.1, "Si–N, forming": 2.41}, "barrier_eV": {"r²SCAN+rVV10": 1.38, "rev-vdW-DF2": 1.32, "optB88-vdW": 1.37, "HSE06-D3(BJ)": 1.37, "ωB97M-V": 1.45, "spread": "0.13 eV (9%)"}, "top_eV": {"r²SCAN+rVV10": 0.67, "rev-vdW-DF2": 0.69, "optB88-vdW": 0.52, "HSE06-D3(BJ)": 0.61, "ωB97M-V": 0.66, "spread": "0.17 eV (25%)"}, "reaction_energy_with_the_by_product_in_the_gas_eV": {"r²SCAN+rVV10": -0.42, "rev-vdW-DF2": -0.34, "optB88-vdW": -0.43, "HSE06-D3(BJ)": -0.54, "ωB97M-V": -0.44, "spread": "0.20 eV (48%)"}, "desorption_barrier_of_the_by_product_eV": {"r²SCAN+rVV10": 0.5, "rev-vdW-DF2": 0.45, "optB88-vdW": 0.59, "HSE06-D3(BJ)": 0.53, "ωB97M-V": 0.55, "spread": "0.14 eV (28%)"}, "vibrations": "calculated", "log10_prefactor_per_second_at_250_C": 11.4}, "log10_rate_of_the_fastest_reaction_per_site_per_second": {"r²SCAN+rVV10": [-9.9, -8.2, -7.1], "rev-vdW-DF2": [-10.1, -8.4, -7.2], "optB88-vdW": [-8.0, -6.8, -5.9], "HSE06-D3(BJ)": [-9.2, -7.7, -6.6], "ωB97M-V": [-9.8, -8.1, -7.0], "spread": [2.1, 1.6, 1.3]}}}, "inhibitor_layers": {"W(110)": {"form": "a layer of SiC₅H₁₄N from SiMe₃(NMe₂), held by C–W and N–W bonds (SiMe₃(NMe₂) → SiC₅H₁₄N* + ½ H₂)", "molecules_in_the_cell": 3, "molecules_per_nm2": 2.0, "height_Å": 5.4, "bonds_to_the_face": {"Si–W": {"for_each_molecule": 0.3, "mean_Å": 3.18}, "C–W": {"for_each_molecule": 2.3, "mean_Å": 2.36}, "N–W": {"for_each_molecule": 1.0, "mean_Å": 2.4}}, "share_of_the_face_hidden_from_above": 0.84, "widest_opening_from_above_Å": 1.4, "widest_opening_with_one_missing_Å": 7.0, "energy_of_adding_the_first_eV": {"r²SCAN+rVV10": -1.63, "rev-vdW-DF2": -1.39, "optB88-vdW": -1.34, "spread": "0.29 eV (18%)"}, "loss_by_heat": {"equation": "C₅H₁₄NSi* → CH₂* + C₄H₁₂NSi*", "doubts": ["Only the scission of one of each molecule's Si–C bonds was searched. Its other bonds may part far sooner.", "Some of these results are doubtful; see the notes after them."], "top_eV": {"r²SCAN+rVV10": 0.15, "rev-vdW-DF2": 0.16, "optB88-vdW": 0.23, "spread": "0.08 eV (53%)"}, "reaction_energy_eV": {"r²SCAN+rVV10": -0.3, "rev-vdW-DF2": -0.24, "optB88-vdW": -0.12, "spread": "0.18 eV (60%)"}, "vibrations": "calculated and estimated", "log10_rate_of_crossing_its_top_per_molecule_per_second": {"r²SCAN+rVV10": [10.7, 11.0, 11.3], "rev-vdW-DF2": [10.5, 10.9, 11.1], "optB88-vdW": [9.7, 10.2, 10.6], "spread": [1.0, 0.8, 0.7]}, "notes_on_the_results": {"doubts": ["By r²SCAN+rVV10 at 250 °C its product mostly falls back, so its rate of crossing is an upper limit on its decomposing by this path.", "In C₅H₁₄NSi* → CH₂* + C₄H₁₂NSi* nothing was followed to the gas. Its products lie where the path ended, which may be far above their lowest places. So the molecule may decompose nearly as fast as it crosses that top."]}}, "loss_by_H₂O": {"equation": "C₅H₁₄NSi* + H₂O → SiMe₃(NMe₂) + OH*", "doubts": ["Some of these results are doubtful; see the notes after them."], "top_eV": {"r²SCAN+rVV10": 0.29, "rev-vdW-DF2": 0.3, "optB88-vdW": 0.22, "spread": "0.08 eV (28%)"}, "reaction_energy_with_the_by_product_in_the_gas_eV": {"r²SCAN+rVV10": 0.43, "rev-vdW-DF2": 0.32, "optB88-vdW": 0.3, "spread": "0.13 eV (30%)"}, "the_same_with_the_product_settled_to_a_lower_form_which_the_rates_do_not_use_eV": {"r²SCAN+rVV10": 0.1, "rev-vdW-DF2": 0.02, "optB88-vdW": 0.02, "spread": "0.08 eV (80%)"}, "vibrations": "calculated", "log10_rate_per_molecule_per_second": {"r²SCAN+rVV10": [-1.4, -0.8, -0.4], "rev-vdW-DF2": [-1.6, -1.0, -0.5], "optB88-vdW": [-0.6, -0.1, 0.2], "spread": [1.0, 0.9, 0.7]}, "notes_on_the_results": {"doubts": ["The layer is crowded, in that its weakest molecule gains 0.3 eV less than a lone one in r²SCAN+rVV10. Any one molecule's loss can relieve that, so a fast loss may only thin the layer."]}}}, "Si₃N₄": {"no_layer": "No layer was built, since by r²SCAN+rVV10 the whole molecule leaves within a second even at 100 °C, and no reaction that was found would leave a lasting product within an hour at 1 kPa and up to 400 °C."}}, "precursor_on_a_full_layer": {"W(110)": {"note": "These take the layer as given, though r²SCAN+rVV10 doesn't show it to stay at 150 or 250 or 350 °C.", "cell": "1.48 nm², with 147 atoms in the slab and its layer, 2×2 k-points and a cutoff of 540 eV", "whole_molecule": {"held_by": "no bond or hydrogen bond, going by distances", "shortest_distances_Å": {"its Hf to an inhibitor's H": 3.41}, "height_of_its_Hf_above_the_undisturbed_layer's_highest_heavy_atom_Å": 2.4, "bader_charge_of_the_bound_molecule_e": -0.02, "binding_energy_eV": {"r²SCAN+rVV10": -0.84, "rev-vdW-DF2": -0.73, "optB88-vdW": -1.09, "spread": "0.36 eV (43%)"}, "vibrations": "estimated", "desorption": {"log10_prefactor_per_second_at_250_C": 19.9, "log10_rate_constant_per_second": {"r²SCAN+rVV10": [11.2, 12.9, "at once"], "rev-vdW-DF2": [12.6, "at once", "at once"], "optB88-vdW": [8.2, 10.5, 11.9], "spread": [4.4, null, null]}}}, "fastest_reaction_by_r²SCAN+rVV10_at_250_C": {"equation": "Hf(OiPr)₄ → C₁₂H₂₇HfO₄* + H*, by C–H scission", "doubts": ["Some of these results are doubtful; see the notes after them."], "sort": "scission of one of its C–H bonds", "lengths_at_its_top_Å": {"C–H, parting": 1.47}, "barrier_eV": {"r²SCAN+rVV10": 1.3, "rev-vdW-DF2": 1.38, "optB88-vdW": 1.44, "spread": "0.14 eV (11%)"}, "top_eV": {"r²SCAN+rVV10": 0.46, "rev-vdW-DF2": 0.66, "optB88-vdW": 0.35, "spread": "0.31 eV (67%)"}, "reaction_energy_eV": {"r²SCAN+rVV10": -0.39, "rev-vdW-DF2": -0.03, "optB88-vdW": -0.35, "spread": "0.36 eV (92%)"}, "vibrations": "estimated", "log10_prefactor_per_second_at_250_C": 10.9, "notes_on_the_results": {"doubts": ["By r²SCAN+rVV10 at 250 °C its H could return within a second, so its rate holds only if that H is carried off.", "Its saddle wasn't followed down to the reactants and the products.", "The search moved inhibitors by up to 2.2 Å across the face, and the energies include that. No barrier to those moves was calculated, so the layer may block more than this shows."]}}, "log10_rate_of_the_fastest_reaction_per_site_per_second": {"r²SCAN+rVV10": [-9.3, -8.6, -8.0], "rev-vdW-DF2": [-11.7, -10.4, -9.6], "optB88-vdW": [-8.0, -7.5, -7.1], "spread": [3.7, 2.9, 2.5]}, "other_reactions": [{"equation": "Hf(OiPr)₄ → Hf(OiPr)₃* + OiPr*", "doubts": ["Some of these results are doubtful; see the notes after them."], "r²SCAN+rVV10": {"top_eV": 2.22, "reaction_energy_eV": 1.12}, "notes_on_the_results": {"doubts": ["At 250 °C its product mostly falls back.", "Its product has a HfC₉H₂₁O₃ with no bond to the face or the layer. Whether that would stay wasn't calculated.", "The search moved inhibitors by up to 2.5 Å across the face, and the energies include that. No barrier to those moves was calculated, so the layer may block more than this shows."]}}, {"equation": "[C₅H₁₄NSi]* + Hf(OiPr)₄ → OiPr* + [C₅H₁₄NSi]Hf(OiPr)₃*, where the inhibitor's group is in square brackets", "r²SCAN+rVV10": {"top_eV": 1.58, "reaction_energy_eV": 0.23}}]}}, "precursor_on_a_layer_with_one_molecule_missing": {"W(110)": "Its search failed, or found no lasting reaction though the full layer's did, so no value is given."}, "comparison": {"about": "These are calculated steps on ideal slabs, and no forecast of whether or where a film grows, even where the methods agree. A rule that we built on such steps called 22 of 50 published cases of selective deposition rightly (44%), where always saying “no selectivity” gets 25. What follows comes from the same states as the rates above. The precursor's uptake is how often an empty site gains it for at least a second. Where the bound molecule stays that long, every collision is assumed to count, less any that a calculated saddle before that state turns back. Otherwise it's the collisions times the chance of its likeliest reaction that leaves its central atom there. It has a range where a product can fall back or carry that atom off, or where the whole molecule, if it ignored its neighbours, would fill most sites but leaves within a second, as the further step that uses that state up takes a second or no time. Where r²SCAN+rVV10 has a by-product leave within that second, its calculated exit is the further step, and gives no range. By our own criterion the inhibitor stays where a lone molecule takes the layer's form within 100 s at 100 Pa, and then can't return to the gas within a second. A form that loses an H to a metal, or an acidic one to a bare metallic nitride's N or a metal's adsorbed O (whose hop to the metal is assumed), stays instead unless it's over 0.2 eV uphill in free energy, with that H adsorbed or gone as H₂ at 0.1 Pa, and always where we lack the H's energy. The layer is then taken to be complete, unless heat removes one of its molecules, or takes one over the top of a scission on a metal (other than a β hydrogen's), within a second, which may only thin it, and the precursor then has no rate. Nor has it where a form that wouldn't last crosses such a top, or loses one of two fragments other than H, sooner than it returns to the gas. Otherwise, where no form stays the surface is taken to be clean, though a few molecules may still break there, and where only another form does, whose layer wasn't calculated, the precursor has no rate. A layer is full by our own cut-off on what a further molecule gains, and a missing molecule's site is as it was before the inhibitor came. Further bonds, cross-links and reactions of a molecule's leftover ligands are left out, and only a few sorts of loss were searched. A form that has given off a by-product is assumed not to return, though on a hydroxylated oxide it might, by taking a neighbouring OH's proton.", "the_inhibitor's_fate": {"W(110)": {"note": "These leave out a possible way of decomposing, which wasn't searched.", "r²SCAN+rVV10": ["thins or decomposes", "thins or decomposes", "thins or decomposes"], "rev-vdW-DF2": ["thins or decomposes", "thins or decomposes", "thins or decomposes"], "optB88-vdW": ["thins or decomposes", "thins or decomposes", "thins or decomposes"]}, "Si₃N₄": {"r²SCAN+rVV10": ["reacts too slowly to stay", "reacts too slowly to stay", "reacts too slowly to stay"], "rev-vdW-DF2": ["reacts too slowly to stay", "reacts too slowly to stay", "reacts too slowly to stay"], "optB88-vdW": ["reacts too slowly to stay", "reacts too slowly to stay", "reacts too slowly to stay"], "HSE06-D3(BJ)": ["reacts too slowly to stay", "reacts too slowly to stay", "reacts too slowly to stay"], "ωB97M-V": ["reacts too slowly to stay", "reacts too slowly to stay", "reacts too slowly to stay"]}}, "log10_of_the_precursor's_uptake_on_W(110)_over_that_on_Si₃N₄": {"without the inhibitor": {"r²SCAN+rVV10": [0.0, 0.0, 0.5], "rev-vdW-DF2": [0.1, 1.6, 2.9], "optB88-vdW": [0.0, 0.0, 0.2], "spread": [0.1, 1.6, 2.7]}}, "at_250_C": {"the inhibitor": "By r²SCAN+rVV10, on W(110) the inhibitor thins or decomposes, and on Si₃N₄ it reacts too slowly to stay. On W(110) heat breaks up a better-held molecule of the layer in very roughly 10^-11 s (C₅H₁₄NSi* → CH₂* + C₄H₁₂NSi*, -0.3 eV), though its fragments may rejoin. What that leaves can differ from the calculated gap. On W(110) H₂O removes a better-held molecule of the layer in about 10^1 s (C₅H₁₄NSi* + H₂O → SiMe₃(NMe₂) + OH*, +0.4 eV), which may only thin it, as it's crowded. What that leaves can differ from the calculated gap.", "without the inhibitor": "By r²SCAN+rVV10, on W(110) the precursor binds by 4.0 eV and stays, and is assumed to be taken up at every collision, which is an upper limit, as any barrier on its way in is left out. On Si₃N₄ the precursor is taken up by reacting (N–H* + Hf(OiPr)₄ → N–Hf(OiPr)₃* + iPrOH), at about 10^4 s⁻¹. Its calculated uptake is within tenfold on the two by r²SCAN+rVV10 and optB88-vdW, but at least tenfold faster on W(110) by rev-vdW-DF2. It's over 1 s⁻¹ on both by all 3 methods."}}, "run_times": {"about": "Measured hours of all the calculations that this pair draws on, most of which other records share. A card is a GPU.", "programs": ["dft", "dft", "PET-MAD-S 1.6.0", "dft-python", "simple-dftd3 1.7"], "r²SCAN+rVV10": {"core_hours": 2699.89}, "rev-vdW-DF2": {"core_hours": 142.26}, "optB88-vdW": {"core_hours": 142.27}, "HSE06-D3(BJ)": {"core_hours": 19.47, "card_hours": 0.03}, "ωB97M-V": {"core_hours": 115.87, "card_hours": 0.07}, "searches, and other runs": {"core_hours": 442.08, "card_hours": 0.23}}}